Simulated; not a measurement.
{"title": "HF breaking the last Zr–O back bond of (*O)ZrF₃, with H₂O as the proton's relay, on α-cristobalite SiO₂(101) with 4.9 single silanols per nm² (after 2 HF)", "sort": "cleavage of the last back bond", "process": "chemical etching, by neutral molecules or atoms in a vacuum, with no ions, light or solvent", "equation": "(*O)ZrF₃ + HF(g) + H₂O(g) → *OH + H₂O(g) + ZrF₄(g)", "notation": "A star marks an atom that is bound to the rest of the solid, a dot a dangling bond, and (g) one molecule or atom in the gas.", "surface": "α-cristobalite SiO₂(101) with 4.9 single silanols per nm². Zr took the place of the reacting Si atom. On the reacting Zr atom, F took the place of OH. The surface had already been through (*O)₃ZrF + HF(g) → (*O)₂ZrF₂···*OH. Then came (*O)₂ZrF₂ + HF(g) → (*O)ZrF₃···*OH. Each earlier step gave the lowest such product that a search found, whatever its barrier. The reacting atom also has a dative bond to *OH, which the step's equation leaves out. The reacting atom also has a dative bond to *OH, which the step's equation leaves out.", "molecules": ["HF, hydrogen fluoride", "H₂O, water"], "series": [{"series": "A molecule breaks one of a surface atom's bonds (the etchant: HF; the surface: α-cristobalite SiO₂(101) with 4.9 single silanols per nm²; the site: 1; the bond: to *O (a back bond); the atom's end groups: F₃; the atom's bonds to the solid: 1; the earlier steps: 2 × HF; the reacting element: Zr)", "what_changes": "the proton's relay", "here": "H₂O"}, {"series": "A molecule breaks one of a surface atom's bonds (the etchant: HF; the proton's relay: H₂O; the surface: α-cristobalite SiO₂(101) with 4.9 single silanols per nm²; the site: 1; the bond: to *O (a back bond); the atom's end groups: F₃; the atom's bonds to the solid: 1; the earlier steps: 2 × HF)", "what_changes": "the reacting element", "here": "Zr"}, {"series": "A molecule breaks one of a surface atom's bonds (the etchant: HF; the proton's relay: H₂O; the surface: α-cristobalite SiO₂(101) with 4.9 single silanols per nm²; the site: 1; the atom's end groups at first: F; the reacting element: Zr; the kind of bond: one to the solid; the earlier steps' gas: HF)", "what_changes": "the number of earlier steps on that atom", "here": "2, (*O)ZrF₃, bond to *O (a back bond)"}], "method": {"slab": "The slab was cut from the bulk crystal, with two sheets of tetrahedra. Its lowest layers are held at the bulk's places, and their cut bonds are capped with H. Its top was annealed with the learned potential PET-MAD-S 1.6, and r²SCAN+rVV10 then chose among several forms. For this record DFT relaxed all but the 40 held atoms of the slab's 115 (ZrSi₃₁H₁₇O₆₃F₃), in a periodic cell of 12.86 by 12.86 Å at 99° (1.63 nm²) that is 25 Å high. The cell's sides and the held atoms' places were set beforehand, with our DFT code, another plane-wave PAW code.", "dft": "Plane-wave PAW DFT in VASP 6.6.1, with a cutoff of 500 eV, the Γ point alone, Gaussian smearing of 0.01 eV and a dipole correction. Each gas is one molecule in a box, at the same cutoff. The PAW datasets are VASP's F_GW_new, H_GW, O_GW_new, Si and Zr_sv_GW, whose projectors are applied in real space on slabs. Structures were converged on r²SCAN+rVV10's own forces, to 0.03 eV/Å unless a doubt says otherwise, by our optimiser, in which a learned potential only chooses the next point. Each energy is then a single point from a fresh start, with its total moment held at a whole number. Where a closed shell on a slab had orbitals that polarise easily, or a narrow gap, a start with opposed moments was tried too, and a triplet if that won, if the gap was narrow or, in r²SCAN+rVV10, if one atom had filled and empty levels close together. A molecule with a small gap was tried at other total moments. Other methods began from r²SCAN+rVV10's moments, and on a slab kept an open shell's total. The lowest state is given, and that search can miss a lower one. The values in HSE06-D3(BJ), rev-vdW-DF2 and RPBE are such single points on r²SCAN+rVV10's structures, and not those methods' own minima or saddles. RPBE has no dispersion term, so can put a state that dispersion binds, as it does a large adsorbed molecule, far too high. Short launches in RPBE start each run, seed its spins, and print the charges of r²SCAN+rVV10's orbitals, which they then hold still. Their energies and forces, of which VASP can warn, aren't used. HSE06's exact exchange is on VASP's coarser grid (PRECFOCK = Fast), which by an estimate puts about 1% of such cases off by 0.02 to 0.05 eV, or over 10% of a small value.", "search": "Paths were searched with the potential PET-MAD (PET-MAD-S 1.6, learned from r²SCAN without spin), with D3(BJ) added. From 1 choice of reacting atoms it relaxed 175 poses with the bonds half made, tried to climb from 33 of them to saddles, and drove the bonds from 16 other starts, and found 42 paths, repeats included. 8 of the lowest paths were then tried in DFT. The record gives one that runs downhill from the gas if there is one, and otherwise the lowest, preferring those without side reactions. Each saddle has a negative curvature in DFT, and was followed down on both sides. A lower path, or another reaction altogether, may exist. Any barrier between the gas and the path's start wasn't searched for in DFT. Beside those counts, a second search from 36 new starts, with another learned potential, offered DFT two further paths. The lowest product was also sought by a second search, from new starts. Adsorbed forms were then sought again, by 234 relaxations on PET-MAD, this time also keeping those in which a proton passes to a base. DFT relaxed 1 of the new forms.", "clusters": "A value “on a cluster” is the slab's in HSE06-D3(BJ), plus the named method's less HSE06-D3(BJ)'s on H16F4O6Si4Zr, which is cut from each structure around the reacting atoms, with H on its 10 cut bonds. A gas is its own cluster. Those runs are PySCF's, all-electron and scalar-relativistic (X2C), with density fitting and no counterpoise correction. The functionals are in x2c-TZVPPall with added diffuse functions, and the VV10 and rVV10 terms are evaluated on densities that were converged without them. Whatever the cluster leaves out, such as most of a molecule's binding by dispersion, stays the hybrid's. As a test of the cut, the change from r²SCAN+rVV10 to HSE06-D3(BJ) in the reaction energy differs by 0.11 eV between cluster and slab, or 12% of that value. In six steps of deposition, ωB97M-V's values on a cluster lay a mean 0.07 eV (6%) from its values on the whole slab in our DFT code, mostly binding more, and 0.19 eV (25%) for one adsorption.", "zero_point_terms": "They are harmonic, from the vibrations of 17 atoms at and around the reacting bonds, with all the others held. DFT's are from central differences of 0.03 Å, which soften the turning of an X–H, so that a free H₂'s or HF's reads up to about 200i cm⁻¹. "}, "known_errors": ["Where 17 saddles from the same search were set against experiments, mostly for small molecules on silicon and metals, r²SCAN+rVV10's energy from the gas was off by 0.38 eV on average (70% of their mean size), and too low in 16. Against seven measured activation energies of eliminations from silanes, halodisilanes and germanes in the gas, r²SCAN+rVV10 with zero-point terms was off by 0.18 eV on average (8%), and missed our mark on the changes between like reactions (0.28 eV off, or about 100% of their mean size). On those molecules ωB97M-V (7%) and CCSD(T) (5%) met our marks. The highest step of one atom's removal didn't predict the measured activation energies of eight whole etches of Si and SiO₂, and missed our mark. Three of those, all by halogens or their atoms, had a stage for which no path to a stable product was found, and the other five were off by 0.8 eV on average (about 80%). These checks, and any counts of repeated searches, are from calculations in our DFT code, another code. The quickest 26 of 28 steps that were searched afresh in both codes had the same sort of outcome, though in one a search found only a part of the path. Their r²SCAN+rVV10 barriers and other energies differed by a mean 0.018 eV (under 2%), and by at most 0.05 eV but for two reaction energies (0.13 and 0.28 eV), whose searches probably found different products. The other 2 weren't compared.", "In a random 44 steps with a whole barrier, a harder search from another seed moved that by a mean 0.04 eV (3%), and lowered no highest saddle by over 0.05 eV, but in two it found only a barrier 0.3 or 0.5 eV (5 or 48%) higher. Of eight with a partial or stray path, it lowered one by 1.05 eV (75% of those barriers' mean). Of 11 with no barrier, it gave a saddle in one. ", "Energies are electronic ones, extrapolated to no smearing, with no zero-point, thermal or entropy terms and no spin–orbit coupling. They hold for this slab and coverage, and the slab's size wasn't varied for this case.", "A lower adsorbed form may still lie nearby. ", "A surface that earlier steps prepared may not be in its lowest form. "], "doubts": ["Some of these results are doubtful; see the notes after them."], "reacting_bonds": {"mechanism_searched": "The reacting Zr atom gains F, and the O atom from which it parts gains H. The proton goes by way of H₂O, which takes it and gives up one of its own.", "site_and_mechanism": "by a relay", "bonds_to_form": ["Zr81–F116", "O118–H117", "O85–H119"], "bonds_to_break": ["F116–H117", "O118–H119", "Zr81–O85"], "bonds_free_to_break_or_stay": ["Zr81–O78", "Zr81–O57"]}, "outcome": "Three saddles were found on the path. The step's largest rise is from the path's start to the products apart.", "values": [{"quantity": "barrier, for a later part of the step, with further reactions", "definition": "The energy of saddle 2 less that of the path's start. It's the path's largest rise from a minimum to a later saddle. It isn't that of the equation as written, since other bonds have changed too (in the path's start, F114–H120 formed, and O118–H120 parted).", "eV": {"r²SCAN+rVV10": 0.53, "HSE06-D3(BJ)": 0.65, "rev-vdW-DF2": 0.66, "RPBE": 0.86, "ωB97M-V on a cluster": 0.52}, "agreement": "The slab's 3 methods with dispersion span 0.13 eV, or 25% of r²SCAN+rVV10's value.", "zero_point_term_to_add_eV": {"r²SCAN+rVV10": 0.02}}, {"quantity": "saddle's energy from the gas, for a later part of the step", "definition": "The energy of saddle 2 less that of the reactants apart. It's negative where the saddle lies below the gas's level.", "eV": {"r²SCAN+rVV10": -1.13, "HSE06-D3(BJ)": -0.73, "rev-vdW-DF2": -0.77, "RPBE": 0.27, "ωB97M-V on a cluster": -0.92}, "agreement": "The slab's 3 methods with dispersion agree on the sign, and span 0.40 eV, or 35% of r²SCAN+rVV10's value. RPBE, without dispersion, has the opposite sign to r²SCAN+rVV10.", "zero_point_term_to_add_eV": {"r²SCAN+rVV10": 0.21}}, {"quantity": "reverse barrier, for a part of the step", "definition": "The energy of saddle 2 less that of the path's end. It's the largest such rise on the way back from the path's end.", "eV": {"r²SCAN+rVV10": 0.41, "HSE06-D3(BJ)": 0.46, "rev-vdW-DF2": 0.51, "RPBE": 0.63, "ωB97M-V on a cluster": 0.41}, "agreement": "The slab's 3 methods with dispersion span 0.10 eV, or 24% of r²SCAN+rVV10's value.", "zero_point_term_to_add_eV": {"r²SCAN+rVV10": 0.0}}, {"quantity": "largest rise, with further reactions", "definition": "Each method's own largest rise from one state to a later one, between the reactants and the products, among the states that it calculated. In r²SCAN+rVV10 it's from the path's start to the products apart. It isn't that of the equation as written, since other bonds have changed too (in the path's start, F114–H120 formed, and O118–H120 parted).", "eV": {"r²SCAN+rVV10": 2.55, "HSE06-D3(BJ)": 2.31, "rev-vdW-DF2": 2.11, "RPBE": 0.86, "ωB97M-V on a cluster": 2.51}, "agreement": "The slab's 3 methods with dispersion span 0.44 eV, or 17% of r²SCAN+rVV10's value.", "zero_point_term_to_add_eV": {"r²SCAN+rVV10": -0.14}}, {"quantity": "reaction energy", "definition": "The energy of the products apart less that of the reactants apart. It's negative where the step releases energy. The surface after was relaxed from this path's end, and may not be in its lowest form.", "eV": {"r²SCAN+rVV10": 0.89, "HSE06-D3(BJ)": 0.93, "rev-vdW-DF2": 0.67, "RPBE": -0.16, "ωB97M-V on a cluster": 1.07}, "agreement": "The slab's 3 methods with dispersion agree on the sign, and span 0.26 eV, or 29% of r²SCAN+rVV10's value. RPBE, without dispersion, has the opposite sign to r²SCAN+rVV10.", "zero_point_term_to_add_eV": {"r²SCAN+rVV10": 0.05}}, {"quantity": "reaction energy to the lowest product found", "definition": "The same equation's energy, to the lowest product of a separate search over sites and conformers, which a learned potential proposed and DFT relaxed. No path to that product was calculated. This case's series take this value. Its route or site: by a relay. In it O57 is bonded to H113 and Si53; O78 is bonded to H115 and Si54; O85 is bonded to H119 and Si61; H119 is bonded to O85.", "eV": {"r²SCAN+rVV10": 0.79, "HSE06-D3(BJ)": 0.84, "rev-vdW-DF2": 0.58, "RPBE": -0.22}, "agreement": "The slab's 3 methods with dispersion agree on the sign, and span 0.26 eV, or 33% of r²SCAN+rVV10's value. RPBE, without dispersion, has the opposite sign to r²SCAN+rVV10."}, {"quantity": "reaction energy before anything leaves", "definition": "The energy of the path's end less that of the reactants apart.", "eV": {"r²SCAN+rVV10": -1.54, "HSE06-D3(BJ)": -1.2, "rev-vdW-DF2": -1.28, "RPBE": -0.36, "ωB97M-V on a cluster": -1.33}, "agreement": "The slab's 3 methods with dispersion agree on the sign, and span 0.34 eV, or 22% of r²SCAN+rVV10's value. RPBE, without dispersion, has the same sign as r²SCAN+rVV10.", "zero_point_term_to_add_eV": {"r²SCAN+rVV10": 0.21}}, {"quantity": "desorption energy of what leaves", "definition": "The energy of the products apart less that of the path's end. It includes the surface's relaxation afterwards, and no barrier to it was searched for.", "eV": {"r²SCAN+rVV10": 2.43, "HSE06-D3(BJ)": 2.12, "rev-vdW-DF2": 1.96, "RPBE": 0.19, "ωB97M-V on a cluster": 2.4}, "agreement": "The slab's 3 methods with dispersion agree on the sign, and span 0.47 eV, or 19% of r²SCAN+rVV10's value. RPBE, without dispersion, has the same sign as r²SCAN+rVV10.", "zero_point_term_to_add_eV": {"r²SCAN+rVV10": -0.16}}], "rate_constants": {"about": "log₁₀ of rates in s⁻¹ over one saddle at one site, by harmonic transition-state theory. Each takes its method's energies, and r²SCAN+rVV10's quantum vibrations of the atoms that the zero-point terms cover, with those under 50 cm⁻¹ raised to that. The spread is that of the methods with dispersion. It isn't the whole error, since tunnelling, other paths, anharmonic motion and the other atoms' entropy are left out. None is given where a barrier is too low for the theory, or from a molecule that the method binds by under 3kT. They haven't been checked against measurements, and aren't rates of growth or etching.", "tables": [{"of": "Backwards from the path's end over saddle 2. The molecule can desorb instead, so this doesn't rank gases by how readily they react. That saddle is only a later part's, and an earlier one may lie higher.", "rates": [{"celsius": 25, "log10_per_second": {"r²SCAN+rVV10": 5.4, "HSE06-D3(BJ)": 4.5, "rev-vdW-DF2": 3.7, "RPBE": null, "ωB97M-V on a cluster": 5.4}, "spread_in_decades": 1.7}, {"celsius": 250, "log10_per_second": {"r²SCAN+rVV10": 8.4, "HSE06-D3(BJ)": 7.9, "rev-vdW-DF2": 7.4, "RPBE": null, "ωB97M-V on a cluster": 8.4}, "spread_in_decades": 1.0}, {"celsius": 600, "log10_per_second": {"r²SCAN+rVV10": 10.0, "HSE06-D3(BJ)": 9.7, "rev-vdW-DF2": 9.4, "RPBE": null, "ωB97M-V on a cluster": 10.0}, "spread_in_decades": 0.6}]}]}, "notes": ["Where two minima follow each other on the path, the saddle between them wasn't located. They can differ in conformation or in bonding.", "The first search's path had its top at -1.13 eV from the reactants apart in r²SCAN+rVV10, and a saddle at which none of the step's bonds was clearly changing. So the search was repeated from another seed. That gave a path whose saddles and end reach -1.13 eV, and whose reaction energy, with any further reactions, is +0.89 eV. It was less sound or not clearly better, so this record gives the first. The first's reaction energy is +0.89 eV."], "states": {"about": "All of these are r²SCAN+rVV10's, unless a key names another method. An atom's number is its place in the cell, and a bonded neighbour is any atom within about 1.3 times the sum of the covalent radii, which at a saddle can be a mere contact. Energies count from the surface before the step, with any arriving gas far away. An imaginary wavenumber is from DFT's curvature along a direction that the optimiser's model gave, so its size is roughly a lower limit. Stiff vibrations are the harmonic ones above 1300 cm⁻¹, of the atoms around the reacting bonds alone. A slab's gap and edges are those of the whole thin slab at its k-points, surface states and underside included, so they aren't the material's own. Where a molecule has no bound empty level, its LUMO is a state of its box. The dipole is the whole cell's, and is positive where its positive end is on top. Bader's charges are from VASP's smooth valence density, in basins that critic2 found, and in tests lay up to 0.23 e from those of our DFT code (about 6% of Si's, and 10% of H's). ", "in_order": [{"state": "the surface before the step", "is": "a minimum", "lengths_Å": {"Zr81–O85": 2.0, "Zr81–O78": 2.4, "Zr81–O57": 2.39}, "stiff_vibrations_per_cm": [3644, 3645], "bonded_neighbours_Å": {"O57": "H113 0.97, Si53 1.67, Zr81 2.39", "O78": "H115 0.97, Si54 1.66, Zr81 2.40", "Zr81": "F111 1.90, F114 1.92, F112 2.01, O85 2.00, O57 2.39, O78 2.40", "O85": "Si61 1.60, Zr81 2.00"}, "bader_charges_e": {"O57": -1.47, "O78": -1.5, "Zr81": 2.77, "O85": -1.48}, "gap_eV": {"r²SCAN+rVV10": 6.35, "HSE06-D3(BJ)": 7.63}, "band_edges_from_the_vacuum_eV": {"r²SCAN+rVV10": {"highest_filled": -8.51, "lowest_empty": -2.16}, "HSE06-D3(BJ)": {"highest_filled": -9.45, "lowest_empty": -1.83}}, "dipole_e_Å": -0.6, "angles_deg": {"Zr81–O85–Si61": 158}}, {"state": "the first arriving gas", "is": "a molecule of HF", "lengths_Å": {"F116–H117": 0.92}, "stiff_vibrations_per_cm": [4055], "bonded_neighbours_Å": {"F116": "H117 0.92", "H117": "F116 0.92"}, "bader_charges_e": {"F116": -0.77, "H117": 0.77}, "homo_lumo_gap_eV": {"r²SCAN+rVV10": 9.72, "HSE06-D3(BJ)": 10.73}}, {"state": "the second arriving gas", "is": "a molecule of H₂O", "lengths_Å": {"O118–H119": 0.96}, "stiff_vibrations_per_cm": [1629, 3778, 3882], "bonded_neighbours_Å": {"O118": "H119 0.96, H120 0.96", "H119": "O118 0.96"}, "bader_charges_e": {"O118": -1.25, "H119": 0.62}, "homo_lumo_gap_eV": {"r²SCAN+rVV10": 7.19, "HSE06-D3(BJ)": 7.95}}, {"state": "the path's start", "is": "a minimum", "energy_eV": -1.66, "lengths_Å": {"Zr81–F116": 1.94, "O118–H117": 0.97, "O85–H119": 3.28, "F116–H117": 2.02, "O118–H119": 1.0, "Zr81–O85": 2.04, "Zr81–O78": 2.34, "Zr81–O57": 2.51}, "stiff_vibrations_per_cm": [1312, 1378, 1629, 1650, 3201, 3636, 3656, 3673], "bonded_neighbours_Å": {"O57": "H113 0.97, Si53 1.66, Zr81 2.51", "O78": "H115 0.97, Si54 1.65, Zr81 2.34", "Zr81": "F116 1.94, F111 1.97, F112 1.98, F114 2.23, O85 2.04, O78 2.34, O57 2.51", "O85": "Si61 1.58, Zr81 2.04", "F116": "Zr81 1.94", "H117": "O118 0.97", "O118": "H117 0.97, H119 1.00, H120 1.18", "H119": "O118 1.00"}, "bader_charges_e": {"O57": -1.48, "O78": -1.49, "Zr81": 2.82, "O85": -1.51, "F116": -0.71, "H117": 0.68, "O118": -1.29, "H119": 0.7, "sum over the atoms from the gas": 0.09}, "gap_eV": {"r²SCAN+rVV10": 6.41, "HSE06-D3(BJ)": 7.59}, "dipole_e_Å": -0.44, "other_bonds_since_the_reactants": "F114–H120 formed, and O118–H120 parted"}, {"state": "saddle 1", "is": "a saddle", "energy_eV": -1.31, "lengths_Å": {"Zr81–F116": 2.1, "O118–H117": 1.13, "O85–H119": 1.7, "F116–H117": 1.24, "O118–H119": 1.01, "Zr81–O85": 2.1, "Zr81–O78": 2.37, "Zr81–O57": 2.38}, "angles_deg": {"H117–F116–Zr81": 107, "O85–Zr81–F116": 83, "O78–Zr81–F116": 145, "O57–Zr81–F116": 135, "F116–H117–O118": 161, "H119–O118–H117": 95, "O118–H119–O85": 152, "Zr81–O85–H119": 102}, "stiff_vibrations_per_cm": [1354, 1439, 1668, 1803, 3089, 3655, 3678, 3707], "bonded_neighbours_Å": {"O57": "H113 0.97, Si53 1.67, Zr81 2.38", "O78": "H115 0.97, Si54 1.66, Zr81 2.37", "Zr81": "F112 1.96, F114 1.98, F111 2.01, F116 2.10, O85 2.10, O78 2.37, O57 2.38", "O85": "Si61 1.60, Zr81 2.10", "F116": "H117 1.24, Zr81 2.10", "H117": "O118 1.13, F116 1.24", "O118": "H120 0.97, H119 1.01, H117 1.13", "H119": "O118 1.01"}, "bader_charges_e": {"O57": -1.46, "O78": -1.49, "Zr81": 2.83, "O85": -1.51, "F116": -0.74, "H117": 0.71, "O118": -1.29, "H119": 0.7}, "gap_eV": {"r²SCAN+rVV10": 6.2, "HSE06-D3(BJ)": 7.51}, "dipole_e_Å": -0.24}, {"state": "intermediate 1", "is": "a minimum", "energy_eV": -1.41, "lengths_Å": {"Zr81–F116": 1.94, "O118–H117": 0.97, "O85–H119": 1.07, "F116–H117": 2.09, "O118–H119": 1.43, "Zr81–O85": 2.25, "Zr81–O78": 2.37, "Zr81–O57": 2.37}}, {"state": "intermediate 2", "is": "a minimum", "energy_eV": -1.15, "lengths_Å": {"Zr81–F116": 1.95, "O118–H117": 0.97, "O85–H119": 0.97, "F116–H117": 1.76, "O118–H119": 3.77, "Zr81–O85": 2.41, "Zr81–O78": 2.29, "Zr81–O57": 2.4}}, {"state": "saddle 2", "is": "a saddle", "energy_eV": -1.13, "lengths_Å": {"Zr81–F116": 1.93, "O118–H117": 0.97, "O85–H119": 0.98, "F116–H117": 1.87, "O118–H119": 3.68, "Zr81–O85": 2.39, "Zr81–O78": 2.3, "Zr81–O57": 2.51}, "angles_deg": {"H117–F116–Zr81": 94, "O85–Zr81–F116": 88, "O78–Zr81–F116": 123, "O57–Zr81–F116": 151, "F116–H117–O118": 128, "H119–O118–H117": 78, "O118–H119–O85": 32, "Zr81–O85–H119": 91}, "stiff_vibrations_per_cm": [1621, 3517, 3585, 3646, 3708, 3771], "bonded_neighbours_Å": {"O57": "H113 0.97, Si53 1.66, Zr81 2.51", "O78": "H115 0.98, Si54 1.67, Zr81 2.30", "Zr81": "F116 1.93, F112 1.96, F111 1.99, F114 2.05, O78 2.30, O85 2.39, O57 2.51", "O85": "H119 0.98, Si61 1.66, Zr81 2.39", "F116": "Zr81 1.93", "H117": "O118 0.97", "O118": "H120 0.97, H117 0.97", "H119": "O85 0.98"}, "bader_charges_e": {"O57": -1.44, "O78": -1.52, "Zr81": 2.81, "O85": -1.47, "F116": -0.7, "H117": 0.69, "O118": -1.32, "H119": 0.69}, "gap_eV": {"r²SCAN+rVV10": 6.17, "HSE06-D3(BJ)": 7.51}, "dipole_e_Å": -0.56}, {"state": "intermediate 3", "is": "a minimum", "energy_eV": -1.23, "lengths_Å": {"Zr81–F116": 1.91, "O118–H117": 0.97, "O85–H119": 0.98, "F116–H117": 2.3, "O118–H119": 3.52, "Zr81–O85": 2.4, "Zr81–O78": 2.36, "Zr81–O57": 2.77}, "other_bonds_since_the_reactants": "Zr81–O118 formed"}, {"state": "intermediate 4", "is": "a minimum", "energy_eV": -1.25, "lengths_Å": {"Zr81–F116": 1.9, "O118–H117": 0.97, "O85–H119": 0.99, "F116–H117": 3.23, "O118–H119": 3.44, "Zr81–O85": 2.42, "Zr81–O78": 2.38, "Zr81–O57": 2.84}, "other_bonds_since_the_reactants": "Zr81–O118 formed"}, {"state": "saddle 3", "is": "a saddle", "energy_eV": -1.16, "lengths_Å": {"Zr81–F116": 1.89, "O118–H117": 0.97, "O85–H119": 0.99, "F116–H117": 3.46, "O118–H119": 3.31, "Zr81–O85": 2.72, "Zr81–O78": 2.4, "Zr81–O57": 3.39}, "angles_deg": {"H117–F116–Zr81": 61, "O85–Zr81–F116": 126, "O78–Zr81–F116": 151, "O57–Zr81–F116": 154, "F116–H117–O118": 46, "H119–O118–H117": 80, "O118–H119–O85": 58, "Zr81–O85–H119": 72}, "stiff_vibrations_per_cm": [1660, 3279, 3605, 3661, 3722, 3766], "bonded_neighbours_Å": {"O57": "H113 0.96, Si53 1.63", "O78": "H115 0.97, Si54 1.67, Zr81 2.40", "Zr81": "F116 1.89, F112 1.94, F111 1.99, F114 2.05, O118 2.33, O78 2.40, O85 2.72", "O85": "H119 0.99, Si61 1.63, Zr81 2.72", "F116": "Zr81 1.89", "H117": "O118 0.97", "O118": "H120 0.97, H117 0.97, Zr81 2.33", "H119": "O85 0.99"}, "bader_charges_e": {"O57": -1.46, "O78": -1.48, "Zr81": 2.82, "O85": -1.51, "F116": -0.66, "H117": 0.71, "O118": -1.36, "H119": 0.7}, "gap_eV": {"r²SCAN+rVV10": 6.01, "HSE06-D3(BJ)": 7.35}, "dipole_e_Å": -0.71}, {"state": "intermediate 5", "is": "a minimum", "energy_eV": -1.29, "lengths_Å": {"Zr81–F116": 1.88, "O118–H117": 0.97, "O85–H119": 0.98, "F116–H117": 3.81, "O118–H119": 2.99, "Zr81–O85": 3.24, "Zr81–O78": 2.48, "Zr81–O57": 3.93}, "other_bonds_since_the_reactants": "Zr81–O118 formed"}, {"state": "the path's end", "is": "a minimum", "energy_eV": -1.54, "lengths_Å": {"Zr81–F116": 1.89, "O118–H117": 0.97, "O85–H119": 0.99, "F116–H117": 4.01, "O118–H119": 2.74, "Zr81–O85": 3.63, "Zr81–O78": 2.44, "Zr81–O57": 3.77}, "stiff_vibrations_per_cm": [1611, 3222, 3338, 3660, 3730, 3806], "bonded_neighbours_Å": {"O57": "H113 0.97, Si53 1.62", "O78": "H115 0.99, Si54 1.66, Zr81 2.44", "Zr81": "F116 1.89, F112 1.97, F111 1.99, F114 2.05, O118 2.34, O98 2.42, O78 2.44", "O85": "H119 0.99, Si61 1.63", "F116": "Zr81 1.89", "H117": "O118 0.97", "O118": "H120 0.96, H117 0.97, Zr81 2.34", "H119": "O85 0.99"}, "bader_charges_e": {"O57": -1.46, "O78": -1.53, "Zr81": 2.81, "O85": -1.51, "F116": -0.67, "H117": 0.68, "O118": -1.3, "H119": 0.71}, "gap_eV": {"r²SCAN+rVV10": 6.07, "HSE06-D3(BJ)": 7.42}, "dipole_e_Å": -0.57, "other_bonds_since_the_reactants": "Zr81–O98 and Zr81–O118 formed"}, {"state": "the surface after the step", "is": "a minimum", "lengths_Å": {"O85–H119": 0.98}, "stiff_vibrations_per_cm": [3480, 3549, 3766], "bonded_neighbours_Å": {"O57": "H113 0.96, Si53 1.64", "O78": "H115 0.97, Si54 1.61", "O85": "H119 0.98, Si61 1.62", "H119": "O85 0.98"}, "bader_charges_e": {"O57": -1.48, "O78": -1.53, "O85": -1.49, "H119": 0.69}, "gap_eV": {"r²SCAN+rVV10": 6.57, "HSE06-D3(BJ)": 7.63}, "band_edges_from_the_vacuum_eV": {"r²SCAN+rVV10": {"highest_filled": -8.14, "lowest_empty": -1.57}, "HSE06-D3(BJ)": {"highest_filled": -9.08, "lowest_empty": -1.45}}, "dipole_e_Å": -0.15}, {"state": "the first leaving gas", "is": "a molecule of H₂O", "lengths_Å": {"O118–H117": 0.96}, "stiff_vibrations_per_cm": [1637, 3787, 3891], "bonded_neighbours_Å": {"H117": "O118 0.96", "O118": "H120 0.96, H117 0.96"}, "bader_charges_e": {"H117": 0.62, "O118": -1.25}, "homo_lumo_gap_eV": {"r²SCAN+rVV10": 7.19, "HSE06-D3(BJ)": 7.96}}, {"state": "the second leaving gas", "is": "a molecule of ZrF₄", "lengths_Å": {"Zr81–F116": 1.9}, "bonded_neighbours_Å": {"Zr81": "F114 1.90, F116 1.90, F112 1.90, F111 1.90", "F116": "Zr81 1.90"}, "bader_charges_e": {"Zr81": 2.74, "F116": -0.68}, "homo_lumo_gap_eV": {"r²SCAN+rVV10": 8.59, "HSE06-D3(BJ)": 10.1}}]}, "structures": {"about": "Positions in Å of the reacting groups and the atoms that hold them, with the vacuum along +z. The minima and saddles are r²SCAN+rVV10's. The slab is periodic in its plane, so two bonded atoms may be printed a cell apart.", "the path's start": "Si53 6.39 10.03 11.35; Si54 2.59 13.21 11.33; O57 5.41 11.33 11.69; Si61 7.47 14.10 11.81; O78 3.90 13.49 12.31; Zr81 5.17 12.40 13.95; O85 6.49 13.58 12.94; O98 0.95 11.01 13.97; F111 5.57 10.48 14.19; F112 3.31 11.96 14.47; H113 5.50 12.05 11.05; F114 4.36 14.34 14.71; H115 4.35 14.35 12.22; F116 6.22 12.73 15.55; H117 6.77 14.66 15.73; O118 6.18 15.44 15.68; H119 6.55 16.10 15.04; H120 5.21 14.95 15.21", "saddle 1": "Si53 6.50 10.00 11.37; Si54 2.67 13.16 11.35; O57 5.50 11.27 11.76; Si61 7.54 14.06 11.78; O78 4.01 13.41 12.31; Zr81 5.28 12.23 13.92; O85 6.67 13.52 13.01; O98 0.94 10.98 13.91; F111 5.91 10.36 14.24; F112 3.50 11.43 14.15; H113 5.48 11.97 11.08; F114 4.54 13.81 14.87; H115 4.37 14.32 12.32; F116 6.55 12.43 15.58; H117 6.90 13.61 15.63; O118 7.24 14.64 15.32; H119 7.18 14.46 14.33; H120 6.55 15.29 15.49", "saddle 2": "Si53 6.50 9.93 11.35; Si54 2.74 13.11 11.35; O57 5.42 11.12 11.77; Si61 7.59 14.02 11.82; O78 4.13 13.35 12.25; Zr81 4.92 12.10 14.02; O85 6.83 13.08 12.97; O98 1.06 11.00 13.92; F111 6.47 10.90 14.34; F112 3.96 10.40 14.10; H113 5.45 11.87 11.16; F114 3.06 12.74 14.59; H115 4.32 14.25 12.59; F116 5.51 12.89 15.68; H117 5.34 14.64 15.07; O118 5.02 14.95 14.21; H119 7.39 12.32 13.23; H120 4.32 15.60 14.40", "saddle 3": "Si53 6.35 9.96 11.29; Si54 2.60 13.15 11.36; O57 5.28 11.16 11.52; Si61 7.57 14.16 11.78; O78 3.89 13.40 12.38; Zr81 4.60 12.59 14.52; O85 6.58 13.54 12.92; O98 0.97 10.96 14.01; F111 6.45 11.87 14.67; F112 4.01 10.79 14.13; H113 5.48 11.94 11.00; F114 2.60 13.00 14.65; H115 4.60 13.96 12.02; F116 4.58 12.66 16.41; H117 5.48 15.50 14.65; O118 4.70 14.92 14.65; H119 6.95 12.81 13.47; H120 3.98 15.44 14.24", "the path's end": "Si53 6.19 10.04 11.25; Si54 2.46 13.18 11.30; O57 5.20 11.33 11.32; Si61 7.36 14.28 11.81; O78 3.53 13.15 12.57; Zr81 3.69 11.98 14.71; O85 6.19 13.83 12.84; O98 1.55 11.23 13.88; F111 5.67 12.04 14.47; F112 3.92 10.25 13.81; H113 5.50 12.05 10.76; F114 2.15 13.19 15.31; H115 4.45 13.47 12.43; F116 3.73 11.25 16.45; H117 5.24 14.47 14.61; O118 4.48 14.15 15.12; H119 6.27 13.01 13.39; H120 3.84 14.86 15.20"}, "notes_on_the_results": {"doubts": ["Off the path, the search met a minimum at -1.67 eV in r²SCAN+rVV10, in which bonds have already changed (F116–H117 parted). So there may be an easier way, and no value counts from it.", "At the path's start F116–H117 parted already. No saddle was located for that, and one may lie higher.", "By the path's start, F114–H120 formed, and O118–H120 parted too. The equation doesn't show that, and the energies include it.", "At saddle 2 none of the step's own bonds is clearly forming or breaking: each is either well beyond a bond's length or little changed by the unstable mode, in which H115 moves most. So it's either a very loose saddle or that of another motion on the way, such as a group's turning. Values that rest on it are this path's, and a better path may lie lower."]}, "run_times": ["search for the lowest product with the learned potential PET-MAD and D3(BJ), 6 runs (113 to 120 atoms): 355 to 503 s each on 16 vCPUs (AMD EPYC).", "relaxations with the learned potential PET-MAD and D3(BJ) (115 atoms): 560 s on 8 vCPUs (AMD EPYC).", "search for the step's paths with the learned potential PET-MAD and D3(BJ), 2 runs (120 atoms): 8,299 to 10,342 s each on 16 vCPUs (AMD EPYC).", "starts for a second search with the learned potential PET-MAD and D3(BJ), 2 runs (120 atoms): 354 to 482 s each on 8 vCPUs (AMD EPYC).", "searches for saddles and their ends with a learned potential, and not DFT, 2 runs (120 atoms): 99 to 123 s each on one shared H100.", "single points on a second search's paths with the learned potential PET-MAD and D3(BJ), 2 runs (120 atoms): 213 to 497 s each on 4 vCPUs (AMD EPYC, Intel Xeon).", "first guesses at the step's saddles with the learned potential PET-MAD and D3(BJ) (117 atoms): 353 s on 16 vCPUs (AMD EPYC).", "relaxations with a learned potential, and not DFT (112 atoms): 26 s on one shared H100.", "checks of the proposed structures with the learned potential PET-MAD and D3(BJ) (117 atoms): 47 s on 8 vCPUs (AMD EPYC).", "search for adsorbed complexes with the learned potential PET-MAD and D3(BJ), 2 runs (120 atoms): 715 to 861 s each on 16 vCPUs (Intel Xeon).", "single points of a molecule or a capped cluster in HSE06-D3(BJ), ωB97M-V, r²SCAN+rVV10, in a triple-zeta basis, in PySCF, 7 runs (26 to 31 atoms): 354 to 544 s each on 16 vCPUs (Intel Xeon).", "single points of a molecule or a capped cluster in HSE06-D3(BJ), ωB97M-V, r²SCAN+rVV10, in a triple-zeta basis, in PySCF, 5 runs (2 to 23 atoms): 10 to 240 s each on 8 vCPUs (AMD EPYC, Intel Xeon)."]}